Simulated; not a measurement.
{"formula": "La2CuIrO6", "space_group": "P-1", "property": "orbital make-up of the electronic states", "method": {"name": "r²SCAN+U (U = 3 eV on Cu), with Löwdin's projections of the states", "program": "our DFT code", "known_error": "In our tests on eleven compounds of Cr to Ni, VASP's U, which acts on other orbitals than our DFT code's, gave the d states 1 to 9 points more of the valence edge, in one made the lowest empty state another band's, and moved the d states' centre up by up to 0.4 eV and the anion's p down by up to 0.6 in the five where those were compared, while another choice of orbitals often changes a share by 10 to 60% of itself."}, "notes": ["Our DFT code projects the states on free atoms' orbitals, made orthogonal by Löwdin's method, and our own script averages over energy, so counts and shares are approximate.", "A shell's centre is the mean energy of the middle 80% of its filled states, over all its element's atoms, and its marks are the means around their 10% and 90% points. Its count includes its share of the bonds, so a formally empty shell has one too.", "What a shell has below the lowest energy that is counted, as in the 2s bands of N, O and F, is left out, so its count can be short.", "Energies are from the Fermi level, and states are counted down to −12 eV. A shell may have gaps between its marks, so its centre is a mean and needn't be a level. Weight in a distant band can pull a mark far out, and the centre too.", "The U lowers the filled states of the shell that it acts on and raises the empty ones, so these figures depend on its size.", "Densities of states are of both spins, and are converged to about 5%, except beside narrow peaks and in dips. Those at the Fermi level are averaged over about 0.1 eV, so beside a steep edge they take in its tail.", "The rest of the states lies in shells that aren't named, such as most elements' outer s, or in no orbital, as between the atoms. Most metals' empty p shells aren't projected on, so their neighbours' counts and shares take in part of that weight.", "The d shell of La is wide enough to take in part of the neighbours' states, so its weight in the filled states and at the Fermi level can be too high.", "The f shell of La is empty in the free atom, so its count is mixed in from other states, and its weight in the filled states and at the Fermi level depends much on the projection.", "These states are calculated without spin–orbit coupling, which would split Ir 5d.", "The remaining notes are on the crystal's structure and ground state.", "The ground state's two gaps alone don't show whether spin–orbit coupling has inverted the bands.", "The magnetic orders were compared without spin–orbit coupling, which is strong on Ir, and can change which is lowest.", "r²SCAN+U can choose the wrong magnetic order, or give one to a crystal that really has none.", "With a U, an order of the d orbitals can distort a crystal far more than it really does."], "caution": "The crystal's structure or ground state is in some doubt; see the notes after the results.", "structure": {"cell": {"a": 5.557, "b": 5.998, "c": 7.626, "alpha": 89.84, "beta": 89.57, "gamma": 86.04}, "sites": [["La", "2i", 0.0123, 0.5665, 0.25], ["La", "2i", 0.4774, 0.0633, 0.2495], ["Cu", "1a", 0, 0, 0], ["Cu", "1h", 0.5, 0.5, 0.5], ["Ir", "1b", 0, 0, 0.5], ["Ir", "1e", 0.5, 0.5, 0], ["O", "2i", 0.0924, 0.0271, 0.75], ["O", "2i", 0.1749, 0.2835, 0.4505], ["O", "2i", 0.216, 0.3147, 0.0421], ["O", "2i", 0.3022, 0.8042, 0.4531], ["O", "2i", 0.3095, 0.7996, 0.0466], ["O", "2i", 0.4092, 0.5339, 0.7491]], "relaxed_in": "r²SCAN+U (U = 3 eV on Cu)", "starting_structure": "a calculated one from the Materials Project"}, "values": {"filled_shells": {"La 5d": {"electrons_per_atom": 1.1, "centre_eV": -4.37, "lower_mark_eV": -6.5, "upper_mark_eV": -1.9}, "La 4f": {"electrons_per_atom": 0.2, "centre_eV": -3.19, "lower_mark_eV": -5.7, "upper_mark_eV": -1.0}, "Cu 3d": {"electrons_per_atom": 9.3, "centre_eV": -4.12, "lower_mark_eV": -6.1, "upper_mark_eV": -2.1}, "Ir 5d": {"electrons_per_atom": 6.6, "centre_eV": -3.76, "lower_mark_eV": -6.7, "upper_mark_eV": -0.4}, "O 2p": {"electrons_per_atom": 4.9, "centre_eV": -3.92, "lower_mark_eV": -6.5, "upper_mark_eV": -1.7}}, "states_at_the_fermi_level_per_eV_per_atom": 0.063, "mean_states_per_eV_per_atom_in_ranges_from_the_fermi_level": {"−1.5 to 0 eV": 0.34, "−0.3 to 0 eV": 0.16, "0 to 0.3 eV": 0.29, "0 to 1.5 eV": 0.13}, "shares_at_the_fermi_level_percent": {"Ir 5d": 55, "O 2p": 35, "La 5d": 3, "Cu 3d": 2, "La 4f": 2, "the rest": 3}, "states_at_the_fermi_level_per_eV_per_atom_of_its_element": {"La 5d": 0.009, "La 4f": 0.005, "Cu 3d": 0.015, "Ir 5d": 0.35, "O 2p": 0.037}}, "ground_state": {"method": "r²SCAN+U", "program": "our DFT code", "energy_above_hull_meV_per_atom": 22, "magnetic_order": "ferromagnetic"}, "notes_on_the_results": {"notes": ["Within 1.5 eV of the Fermi level the density of states, per eV and atom and averaged over about 0.1 eV, is highest (0.70) at −0.50 eV. It stays above half of that from −0.83 to −0.28 eV. Within 1.5 eV of the Fermi level it is lowest (0.000) at the upper end of that range.", "The remaining notes are on the crystal's structure and ground state.", "The crystal's relaxation began in space group P2_1/c with 20 atoms in the primitive cell, and didn't keep that symmetry.", "The electrons with a U may settle in several states, and this is the lowest that a search found in this cell.", "The crystal comes out as a metal with its U, which suits insulators: a U favours moments, and an order of charges or orbitals that would open a gap can be missed."]}, "run_times": {"this_property": ["Our DFT code, r²SCAN+U single point with density of states (40 atoms, 5×5×5 k-mesh, 648-point k-mesh for the density of states, spin-polarised): 12 min on 16 vCPUs (AMD EPYC)."]}}